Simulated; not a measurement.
{"formula": "CeIrH3", "space_group": "Cmcm", "property": "Bader charges", "method": {"name": "r²SCAN, with Bader's analysis of the density", "program": "our DFT code", "known_error": "In our tests on over 100 crystals, our DFT code's and VASP's mean charges of an element differed by 0.01 e in the median, and by about 0.3 e at most, in perchlorates, where our DFT code's match a calculation with all the electrons."}, "notes": ["Sites are numbered by element in the order of the structure's list, and are given only where an element's atoms differ by 0.05 e or more.", "A Bader charge is not an oxidation state: in a salt it's usually smaller, and in an alloy it also counts how the atoms share the space.", "Our own script averages the atoms' charges, and gives any maximum of the density on a bond between two like atoms of a non-metal or metalloid to those atoms.", "Electrons between the atoms, as in an electride, count as an atom's unless the density has a maximum there.", "The values leave out spin–orbit coupling.", "The remaining notes are on the crystal's structure and ground state.", "r²SCAN leaves the 4f electron of trivalent Ce at the Fermi level, which can make an insulator a metal. A partly filled 4f shell has several states in r²SCAN, and a calculation can end in one that is up to 0.1 eV per atom above the lowest.", "r²SCAN can give a metal moments that are too large, or that the real one lacks, and can choose the wrong order."], "structure": {"cell": {"a": 3.982, "b": 11.788, "c": 4.776}, "sites": [["Ce", "4c", 0, 0.126, 0.25], ["Ir", "4c", 0, 0.4213, 0.25], ["H", "4c", 0, 0.9186, 0.25], ["H", "8f", 0, 0.3186, 0.0079]], "relaxed_in": "r²SCAN", "starting_structure": "a calculated one from the Alexandria database"}, "values": {"mean_charges_e": {"Ce": 1.76, "Ir": -0.63, "H": -0.38}, "charges_of_unlike_sites_e": {"H1": -0.32, "H2": -0.41}, "mean_basin_volumes_Å3": {"Ce": 18.4, "Ir": 20.8, "H": 5.6}}, "ground_state": {"method": "r²SCAN", "program": "our DFT code", "energy_above_hull_meV_per_atom": 11, "magnetic_order": "ferromagnetic"}, "run_times": {"this_property": ["Our DFT code, r²SCAN single point with Bader charges (10 atoms, 756 k-points, spin-polarised): 33 s on 16 vCPUs (Intel Xeon)."]}}